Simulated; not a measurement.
{"formula": "BaNdGaO4", "space_group": "P2_12_12_1", "property": "point defect", "of": {"defect": "Mg on Ga's site"}, "method": {"name": "r²SCAN supercell at one k-point, searched from several starting structures in PBEsol, relaxed in VASP, given its energies by single points in our DFT code, corrected for its size, and set against HSE06's band edges", "program": "VASP 6.6.1 for the supercells' structures, with our DFT code for their energies, our DFT code for the band edges and the permittivity, and pydefect 0.10.1 for the correction", "known_error": "Twenty-four acceptors' levels were 0.26 eV from measured ones on average, and mostly too deep, and localised holes were up to 0.8 eV too deep; formation energies were 0.5 eV off for Schottky and Frenkel pairs, nearly all in halides, and a like calculation of neutral oxygen vacancies was 0.8 eV off. All those tests but the oxygen vacancies' had VASP's energies for the supercells, and not our DFT code's. The cells weren't relaxed again in our DFT code, which would usually change the energies only slightly. A capture's relaxation and emission peak are more sensitive to that."}, "notes": ["Charges from +3 to −1 were calculated, in a supercell of 112 atoms whose images lie 12.2 Å apart. There, at one mean-value k-point, away from Γ, VASP relaxed 17 defect structures with PBEsol, and then, with r²SCAN, the best at each charge that the defect held. A relaxation stops, often at its first step in the second functional, once it is predicted to gain under 4 meV more in the first or 8 meV in the second, and that gain is counted. One that runs out of steps may have up to 50 meV left. The size correction (after Kumagai and Oba) uses a static permittivity of 17.2 to 19.2 by axis.", "Aligned by the mean electrostatic potential, HSE06's valence-band top lies 0.76 eV below r²SCAN's, and its conduction-band bottom 0.23 eV above r²SCAN's, whose gap is 4.49 eV with the supercell's settings. The 4f electrons of Nd are held in the core, so any band edge, level or trapping that they would bring is left out. Unless it is said below, a deep level stays put while those edges move, so its depth changes by that edge's shift.", "The remaining notes are on the crystal's structure and ground state.", "Nd is calculated as trivalent, with its 4f electrons held in the core, so their moment and levels are left out. Its PAW file is pslibrary's, regenerated with an added f projector that was set by agreement with VASP.", "The gap in r²SCAN is usually too narrow, but the 4f levels that are left out, above all Pr's and Tb's, can really lie inside a wide gap, and make the real one narrower still."], "caution": "Some of these results are doubtful; see the notes after them.", "structure": {"cell": {"a": 5.861, "b": 7.113, "c": 9.942}, "sites": [["Ba", "4a", 0.0058, 0.0797, 0.4211], ["Nd", "4a", 0.0136, 0.2476, 0.7996], ["Ga", "4a", 0.0134, 0.5347, 0.4172], ["O", "4a", 0.0009, 0.9017, 0.9227], ["O", "4a", 0.1648, 0.7504, 0.4707], ["O", "4a", 0.2436, 0.4469, 0.3036], ["O", "4a", 0.2445, 0.9859, 0.183]], "relaxed_in": "r²SCAN", "starting_structure": "a measured one from the Crystallography Open Database"}, "values": {"host_band_gap_eV": 5.47, "stable_charges": null, "transition_levels": [{"charges": "+2/+1", "above_valence_band_eV": null, "below_conduction_band_eV": null}, {"charges": "+1/0", "above_valence_band_eV": null, "below_conduction_band_eV": null}, {"charges": "0/-1", "above_valence_band_eV": 1.16, "below_conduction_band_eV": 4.31, "kind": "hole localised at the defect"}], "formation_energy_with_fermi_level_at_valence_band_top_eV": {"+2": null, "+1": null, "0": 1.43, "-1": 2.59}, "formation_energy_with_fermi_level_in_mid_gap_eV": -0.15, "growth_for_these_energies": {"favours_the_defect": "most", "chemical_potentials_from_elements_at_0_K_eV": {"Mg": -4.85, "Ga": -4.38}, "in_equilibrium_with": ["O₂ gas at 1000 K and 1 bar", "solid Ba₆Nd₂Ga₄O₁₅ from the Materials Project", "solid MgO from the Materials Project", "solid Nd₂O₃ from the Materials Project"]}, "unpaired_electrons": {"+2": null, "+1": 0, "0": 1, "-1": 0}, "capture_of_a_carrier": {"charge_before": 0, "captures": "electron", "zero_phonon_line_eV": 4.31, "relaxation_energy_eV": 1.31, "mean_phonon_energy_meV": 49, "huang_rhys_factor": 26.4, "classical_barrier_to_nonradiative_capture_eV": 1.73, "emission_peak_if_radiative_eV": 3.01, "emission_width_at_300_K_eV": 0.69}}, "ground_state": {"method": "r²SCAN", "program": "our DFT code", "energy_above_hull_meV_per_atom": 0, "magnetic_order_without_4f_moments": "none"}, "notes_on_the_results": {"notes": ["The formation energies and levels are from single points in our DFT code with r²SCAN, at the same k-point, on the structures that VASP relaxed: the perfect cell's and the defect's at charges of +2, +1, 0 and −1, and also as the trapped hole distorts it. The elements' energies are our DFT code's too, as the chemical potentials are. The structures, the spins, the orbitals that decide which states count and the relaxation that follows a capture are VASP's. So are r²SCAN's own gap and band edges above, and the energy by which the perfect crystal traps a carrier, which therefore compares only roughly with the energies here. Our DFT code holds the 4f electrons of Nd in the core too, with an f projector that was set by agreement with VASP.", "At the level (0/−1) the hole is localised on a pair of O that were 2.86 Å apart. Its energy is taken from the orbital that it empties, in the distorted cell with that orbital filled, since r²SCAN would spread it out, and moves with the valence-band top from r²SCAN to HSE06.", "At a charge of −1, it has 4 O at 1.94 to 2.02 Å, where Ga had 4 O at 1.85 Å. At a charge of +2, with one unpaired electron and 59% of the atoms' spin on one O, it has 6 O at 1.94 to 2.22 Å, where Ga had 4 O at 1.85 Å, and lies 0.9 Å off the site, and 2 O atoms have moved 1.0 to 1.2 Å off their sites, and two O have formed a bond of 1.53 Å. At a charge of 0 the defect has the localised hole. It is shared by two O, which close from 2.86 to 2.45 Å and hold 48% and 35% of its orbital.", "At a charge of +1 it or the atoms near it can rearrange, but the best such structure that was found misses being stable by 0.45 eV where it comes nearest: it has 4 O at 1.91 to 1.98 Å, where Ga had 4 O at 1.85 Å, and lies 0.5 Å off the site, and one O atom has moved 1.0 Å off its site, and two O have formed a bond of 1.53 Å.", "At a charge of 0 the defect can capture an electron from the conduction-band bottom, which frees 4.31 eV. The atoms then move, by 3.8 amu^½ Å in mass-weighted distance, and give 1.31 eV to phonons, so the emission peaks at 3.01 eV. Of that relaxation, 0.32 eV is the correction for the cell's size, mostly for the ions' polarisation beyond it. The motion and its forces are only those within the cell. By the forces that set off that motion, the phonons' mean energy is 49 meV, and so the Huang–Rhys factor is 26. That makes the band 0.60 eV wide at half its height in the cold, and 0.69 eV at 300 K. The two states' parabolas cross 1.7 eV up, which is the classical barrier to capture without light. Any error in HSE06's gap passes into these energies. Stiff modes rule the phonons' mean energy, so the Huang–Rhys factor is a lower bound. The electron is taken from its band's edge, though by this method it first traps itself in this crystal, by 0.83 eV, which would lower the zero-phonon line by as much. In our tests in GaN, this method's emission peaks were 0.15 to 0.9 eV too low.", "The closed shell at a charge of +1 came out unstable beside a stable open one, from whose structure it wasn't started. So a lower form or spin of it may have been missed, and its energy and levels aren't settled. By this method a hole also traps itself in the perfect crystal, by 0.59 eV, so no more than the rest of its depth binds it to the defect.", "These numbers aren't settled, and are only for information. With the Fermi level at the valence-band top, the formation energy came out at 1.29 eV at a charge of +1.", "O₂ is taken as no richer than at 1000 K and 1 bar, and all else is at 0 K. With the Fermi level less than 2.89 eV below the conduction-band bottom its energy is below zero, so it would form until it had pushed the Fermi level back.", "Only the nearest neighbours are listed, so longer bonds may be left out. HSE06 often makes so wide a gap too narrow, by a few tenths of an eV or, in the widest, by over 2 eV, so levels may lie further from one edge or both than is given, and one just inside the true gap may be missed. The edges' error also passes into the formation energies of charged states, and of those with a shallow or localised carrier.", "With two or more holes, this defect may have a lower structure than the search found, since two O atoms can then bond, and not every pair was tried. So the values that this is likeliest to change aren't given, and the others are for the structures that were found."]}, "run_times": {"this_property": ["Our DFT code, r²SCAN single point (28 atoms, 24 k-points): 18 s on 4 vCPUs (AMD EPYC).", "Our DFT code, HSE06 single point with band energies (28 atoms, 18 k-points, bands at 2 k-points): 4.8 min on 16 vCPUs (Intel Xeon).", "Our DFT code, r²SCAN single point with band energies (28 atoms, 60 k-points, bands at 4 k-points): 39 s on 4 vCPUs (AMD EPYC).", "Our DFT code, r²SCAN DFPT Γ-point phonons, permittivity and Born charges with their ground state (28 atoms, 24 k-points, 96-point k-mesh for the field's response in a reduced basis): 17 min on 16 vCPUs (AMD EPYC).", "pydefect, finite-size charge corrections, 27 runs: 2 to 6 s each on 4 vCPUs, summing to 95 s.", "Our DFT code, r²SCAN single point, 6 runs (112 atoms, 1 k-point): from 14 s to 50 s (spin-polarised) on 16 vCPUs (Intel Xeon), summing to 2.9 min.", "Our DFT code, r²SCAN single point with band energies (28 atoms, 60 k-points, bands at 14 k-points): 55 s on 16 vCPUs (Intel Xeon).", "Its runs, timed or not, include those on the perfect crystal, and any on an element, but not those behind its hull of competing phases."]}}